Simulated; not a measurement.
{"formula": "Cs2PaI2Br4", "space_group": "C2/m", "property": "relaxed structure and formation energy", "method": {"name": "r²SCAN+rVV10", "program": "dft", "known_error": "On compounds of Pa to Cm in our tests, with or without rVV10, it missed over 50 measured formation enthalpies by 0.07 to 0.08 eV per atom and 147 volumes by 2.2% on average. Its competing phases and elements may have used any of our builds. Put on one zero, their energies agreed within 0.13 meV per atom in nine of ten, but about one magnetic run in fifty ended in another state."}, "notes": ["The values with spin–orbit coupling rest on a further run, with no atom moved and the spins started along c. All the others leave it out. With Pa to Cm we haven't tested the coupling's effect on the formation energy against measurement, and it can differ much between functionals and between programs.", "The hull is built from a list of measured and predicted phases of these elements, in the same method. Most of those were relaxed by a learned potential and then loosely by DFT, which in a few left the potential's cell as it was.", "In our tests the cohesive energies of Th to Cm missed by up to 1 eV per atom.", "Our list of phases has no other structure of this formula, so none was compared.", "Few compounds of Pa have been made, so a missing competing phase is likelier than usual.", "A partly filled 5f shell has several states in r²SCAN, and a calculation can end in one that is up to 0.1 eV per atom above the lowest, with another gap and another ranking of the magnetic orders.", "The moments on protactinium are the spins alone, without the orbital moment, which opposes the spin and is usually as large or larger. The real moments on protactinium, and their order, may be quite different, or they may vanish.", "Protactinium has no stable isotope, so this crystal is radioactive.", "With spin–orbit coupling a gap in r²SCAN+rVV10 is usually too narrow, so it needn't be nearer the real one than the gap without.", "r²SCAN+rVV10 can choose the wrong magnetic order, or give one to a crystal that really has none."], "caution": "Some of these results are doubtful; see the notes after them.", "values": {"formation_energy_eV_per_atom": -1.805, "energy_above_hull_meV_per_atom": 8, "cohesive_energy_eV_per_atom": 3.72, "band_gap_eV": 1.14, "gap_is_direct": true, "least_direct_gap_eV": 1.14, "density_g_per_cm3": 4.92, "volume_Å3_per_atom": 40.17, "magnetic_order": "ferromagnetic", "kind_of_order_is_decided_in_this_method": false, "net_moment_μB_per_formula_unit": 1.0, "formation_energy_with_spin_orbit_eV_per_atom": -1.798, "band_gap_with_spin_orbit_eV": 0.94, "dimensions_of_bonding": 3, "is_polar": false, "nearest_neighbours_Å": {"Pa–Br": 2.79, "Pa–I": 3.04, "Cs–Br": 3.84}, "neighbours": {"Cs": "8 Br at 3.84 to 4.28 Å and 4 I (1 at 3.95, 2 at 3.96 and 1 at 4.00 Å) [CsBr₈I₄ anticuboctahedron]", "Pa": "4 Br at 2.79 Å and 2 I at 3.04 Å [PaBr₄I₂ octahedron]", "I": "1 Pa at 3.04 Å and 4 Cs (1 at 3.95, 2 at 3.96 and 1 at 4.00 Å)", "Br": "1 Pa at 2.79 Å and 4 Cs at 3.84 to 4.28 Å"}, "lowest_mixture_of_other_formulas": [{"formula": "Cs2PaBr6", "space_group": "Fm-3m", "share_of_atoms": 0.667, "formation_energy_eV_per_atom": -1.963, "structure_is_by_analogy": true}, {"formula": "Cs2PaI6", "space_group": "Fm-3m", "share_of_atoms": 0.333, "formation_energy_eV_per_atom": -1.514, "structure_is_from": "OQMD"}], "energy_above_that_mixture_meV_per_atom": 8}, "structure": {"cell": {"a": 14.179, "b": 7.893, "c": 6.461, "beta": 89.07}, "sites": [["Cs", "4i", 0.3437, 0, 0.747], ["Pa", "2a", 0, 0, 0], ["I", "4i", 0.1805, 0, 0.2486], ["Br", "8j", 0.0776, 0.2549, 0.7519]], "relaxed_in": "r²SCAN+rVV10", "before_relaxation": {"source": "a calculated one from the Alexandria database", "space_group": "C2/m", "cell": {"a": 14.488, "b": 8.18, "c": 6.95, "beta": 93.32}, "sites": [["Cs", "4i", 0.3342, 0, 0.7761], ["Pa", "2a", 0, 0, 0], ["I", "4i", 0.1791, 0, 0.2591], ["Br", "8j", 0.0748, 0.2458, 0.7761]]}}, "notes_on_the_results": {"notes": ["DFT reaches this structure both by itself and after a learned potential has taken the relaxation's first steps. No distortion of lower symmetry was looked for, except any that an order of spins or orbitals brings, so the crystal may be unstable against one.", "Another state ties with parallel spins, which are shown by convention.", "The lowest orders that were compared lie within 1 meV per magnetic atom of each other, so in this method the crystal would order only below about 10 K, if at all, unless other pairs of spins couple more strongly.", "The formation energy is relative to bcc Cs, tetragonal Pa, solid I₂ and solid Br₂.", "The magnetic order is undecided, since the lowest states are too close to rank with confidence.", "The gap depends on the order: in r²SCAN+rVV10 and on the same k-points, another state, with opposed spins and no net moment, has a gap that is 0.07 eV wider.", "The band gap is direct, at the zone-boundary point k = (1, 0, 0). Both edges of the gap belong to the majority spin. The valence bands are as high at the zone-boundary point k = (0.5, 0.5, 0), to within 0.01 eV. r²SCAN puts the filled 5f levels of protactinium too high and the empty ones too low, so the real gap may be much wider than r²SCAN's, as it was by 1.5 to 2 eV in our tests of three dioxides. Here k is in the reciprocal axes of the conventional cell."]}, "run_times": {"relaxation_and_ground_state": ["The learned potential PET-MAD, first guess at the structure, which DFT may not use (9 atoms): 13 s on 4 vCPUs (AMD EPYC).", "r²SCAN+rVV10 single point, 7 runs (9 atoms): from 11 s (30 k-points, light settings) to 31 s (30 k-points, spin-polarised) on 4 vCPUs (Intel Xeon), summing to 2.6 min.", "r²SCAN+rVV10 single point, 10 runs (spin-polarised, light settings): from 5 s (9 atoms, 72 k-points) to 23 s (18 atoms, 24 k-points) on 16 vCPUs, summing to 2.1 min.", "r²SCAN+rVV10 relaxation, 6 runs (spin-polarised): from 8 s (9 atoms, 18 k-points, 5 steps) to 36 s (18 atoms, 72 k-points, 2 steps) on 16 vCPUs, summing to 1.9 min.", "r²SCAN+rVV10 single point with band energies, 2 runs (9 atoms, 144 k-points, spin-polarised): 28 s (bands at 15 k-points) and 30 s (bands at 69 k-points) on 16 vCPUs (Intel Xeon).", "r²SCAN+rVV10 single point with band energies (9 atoms, 16 k-points, bands at 14 k-points, spin-polarised): 18 s on 4 vCPUs (Intel Xeon).", "r²SCAN+rVV10+SOC single point with band energies, 2 runs (9 atoms, 16 k-points): 9 s (bands at 14 k-points) and 17 s (with a search for the band edges over many further k-points) on 16 vCPUs.", "Together these used 99 vCPU-minutes."]}}